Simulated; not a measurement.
{"material": "Ruddlesden–Popper Sr₄Ti₃O₁₀ with 1 La for Sr and 1 Sc for Ti in 2 formula units, in the lowest arrangement found, stress-free", "wanted": "its permittivity, soft modes and gap, as a capacitor's dielectric", "series": ["Ruddlesden–Popper Sr₄Ti₃O₁₀ with 1 La for Sr and 1 M for Ti in 2 formula units, in the lowest arrangement found, stress-free: M changes", "Ruddlesden–Popper Sr₄Ti₃O₁₀ with 1 La for Sr in 2 formula units, made neutral, in the lowest arrangement found, stress-free: what makes it neutral changes", "Ruddlesden–Popper Sr₄Ti₃O₁₀ with n times 1 La for Sr and 1 Sc for Ti, in the lowest arrangement found, stress-free: the share changes"], "method": "Plane-wave PAW DFT in VASP 6.6.1 (a patched build, r10), at 0 K and without spin, in a neutral periodic cell, Sr₇LaTi₅ScO₂₀. It has a cutoff of 600 eV, mostly the GW potentials, a correction for Pulay stress, and 16 k-points, moved a quarter of a step off Γ. The learned potential PET-MAD relaxed all 12 distinct arrangements of the added and missing atoms. It then searched for distortions from 202 shaken starts, and PBEsol relaxed its lowest 6 minima and went on from the lowest. The arrangements had two searches, of which the second and longer favoured symmetric ones, and replaced the first only if PBEsol put it 3 meV per formula unit lower. As the cell repeats, its added La and Sc atoms form endless rows of sites under 4 Å apart. Each functional relaxed the atoms and the lattice itself, and went on downhill wherever a vibration at Γ was unstable, alone or with a strain, whose stiffness was taken from the learned potential. So only distortions with this cell's period were tried. Force constants are by central differences: along all 99 directions in PBEsol, and along the soft and polar ones (24 in r²SCAN+rVV10 and 22 in the LDA) in the others, with PBEsol's between the rest. Optical permittivities and Born charges are by perturbation theory, which VASP doesn't have for meta-GGAs. So each permittivity that is labelled r²SCAN+rVV10 has that functional's structure and forces, but PBEsol's optical part and Born charges on that structure. For fields of 1 MV/cm, the atoms are relaxed at fixed strain under the field's forces on their zero-field Born charges, with the symmetry that the field leaves. Gaps are on a finer mesh through Γ. A hybrid's is for the r²SCAN+rVV10 structure, as PBEsol's gap there plus the hybrid's change from it on a coarse mesh. The dielectric-dependent hybrid is PBE0 with its share of exact exchange set to 1 over PBEsol's mean optical permittivity there.", "definitions": "Permittivities are relative and at fixed strain, for one domain with classical ions at 0 K, and have no part from moving walls, hopping defects or carriers. a, b and c are the conventional axes of the ideal Ruddlesden–Popper structure, as this cell deforms them. Where it shears them, values along a, b and c are along the three perpendicular directions that lie nearest to them. A mean is a third of the trace. A numerical range is for every force constant being 0.1 eV/Å² stiffer or softer, and a permittivity is given as over a value where a direction that carries a dipole is too flat to resolve. The permittivity between two fields is the change in electric displacement over the change in field, each applied to the relaxed cell. An axis's soft mode is the lowest transverse vibration that gives at least a tenth of the ions' permittivity along it, or else the one that gives most. Where several give about a tenth, a slight change in the forces can change which that is. A negative frequency is an imaginary one. A polar distortion is one that allows a polarisation which the ions on their ideal sites wouldn't, and may be only a dopant's off-centring. Shifts are from the nearest ideal sites, less the anions' mean shift. Their polarisation has no part from the electrons, and includes that of the atoms that move around a dopant or vacancy, which isn't ferroelectricity. Space groups hold within 0.012 Å, and coordinations are Hoppe's effective ones. A cell's framework is the bonds of the cations on Ti's sites, up to 1.3 times each one's mean length. The cell counts as its phase while it keeps most of the ideal framework's bonds, gains few others, and keeps roughly its shape, so it may be tilted, distorted, or rebuilt around a dopant.", "known_errors": ["Against measurements, where the first method is judged by marks that were set beforehand. In these checks alone, a cell with any polar distortion counts as having a 1/ε of 0, since none of the measured crystals is ferroelectric.", "1/ε of titanates and KTaO₃ at room temperature, in r²SCAN+rVV10, PBEsol and the LDA: 5 values are off by a mean 46%, 61% and 32%, or with signs −43%, −61% and −12% (mark 20%). That misses. Scored again afterwards, with each polar cell's own permittivity: 5 values are off by a mean 36%, 42% and 32%, or with signs −33%, −41% and −12%.", "1/ε of rutile, titanates and BaZrO₃ under 50 K, in r²SCAN+rVV10, PBEsol and the LDA: 6 values are off by a mean 32%, 49% and 31%, or with signs −27%, −49% and −2.7% (mark 20%). That misses.", "1/ε between undoped oxides or their axes, in r²SCAN+rVV10, PBEsol and the LDA: 20 changes are off by 23%, 24% and 26% of their mean size (mark 50%); the sign is right in 20, 20 and 20 of 20 (mark 80%). That passes. Scored again afterwards, with each polar cell's own permittivity: 20 changes are off by 24%, 26% and 26% of their mean size; the sign is right in 20, 19 and 20 of 20.", "1/ε with doping or alloying, in rutile, perovskites and MgO, where Al in rutile has only a sign, in r²SCAN+rVV10, PBEsol and the LDA: 7 changes are off by 132%, 122% and 136% of their mean size (mark 50%); the sign is right in 8, 5 and 7 of 10 (mark 80%). That misses. Scored again afterwards, with each polar cell's own permittivity: 7 changes are off by 62%, 72% and 63% of their mean size; the sign is right in 8, 6 and 7 of 10.", "Whether a crystal, alloy or strained film is ferroelectric when cold, in r²SCAN+rVV10, PBEsol and the LDA: it's right in 17, 15 and 17 of 19 (mark 80%). That passes.", "SrTiO₃'s permittivity between ±1 MV/cm at room temperature, from a fit that is probably extrapolated, and which of two directions in rutile a field lowers more, in r²SCAN+rVV10, PBEsol and the LDA: 1 value is off by 39%, 54% and 17%, or with signs 39%, 54% and 17% (mark 30%); the sign is right in 1, 1 and 1 of 1 (mark 100%). That misses.", "Undoped oxides' soft modes at room temperature, in r²SCAN+rVV10, PBEsol and the LDA: 11 values are off by a mean 17%, 27% and 15%, or with signs −14%, −27% and −9% (mark 15%). That misses.", "Undoped oxides' lattice constants at room temperature, in r²SCAN+rVV10, PBEsol and the LDA: 12 values are off by a mean 0.2%, 0.3% and 1.2%, or with signs −0.2%, −0.3% and −1.2% (mark 0.5%). That passes.", "Undoped oxides' optical permittivity, which for the first method is PBEsol's on its structure, in r²SCAN+rVV10, PBEsol and the LDA: 7 values are off by a mean 15%, 16% and 15%, or with signs 15%, 16% and 15% (mark 10%). That misses.", "Undoped oxides' gaps, mostly optical ones, in HSE06, the dielectric-dependent hybrid, r²SCAN+rVV10, PBEsol and the LDA: 18 values are off by a mean 8%, 6%, 29%, 42% and 40%, or with signs −2.6%, 3.0%, −29%, −42% and −40% (mark 10%); 11 changes are off by 38%, 20%, 38%, 48% and 43% of their mean size (mark 50%); the sign is right in 10, 11, 10, 9 and 10 of 11 (mark 80%). That passes.", "A ferroelectric cell's permittivity is that of one frozen domain. So a dopant or strain that makes it more polar can lower it here, and yet raise it at room temperature, by bringing the Curie point nearer. No such permittivity has a check against measurements.", "A finer k-mesh moved a soft mode's force constant by up to 0.1 eV/Å² in rutile, anatase and SrTiO₃, which is about 3% of a permittivity of 100, and 30% of one of 1,000. Equivalent axes can differ by as much. Four cases were repeated whole on finer meshes, which moved their gaps by under 1%.", "In the first 63 repeats in Quantum ESPRESSO, with other potentials, PBEsol's 1/ε differed by a median 3%. Soft crystals differed more: KTaO₃'s permittivity was about 330 here and 2,500 there, and BaO's 109 and 75.", "A doped cell is one arrangement, and not an average over them. So the arrangement, and the cell's shape, can decide the sign of a change, and of a trend with the share.", "The learned potential slightly favours polar forms. Of the first 135 cells that were searched again from another seed, two ended lower, by 1 and 4 meV per formula unit. "], "doubts": ["Some of these results are doubtful; see the notes after them."], "static_permittivity_along_a_b_c": {"r²SCAN+rVV10": [135, 106, 30.3], "PBEsol": [124, 98.0, 32.1], "LDA": [99.2, 85.0, 30.0]}, "mean_static_permittivity": {"r²SCAN+rVV10": 90.2, "PBEsol": 84.5, "LDA": 71.4}, "principal_static_permittivities": {"r²SCAN+rVV10": [30.2, 105, 136], "PBEsol": [31.8, 96.4, 125], "LDA": [29.7, 81.1, 103]}, "optical_permittivity_along_a_b_c": {"PBEsol on the r²SCAN+rVV10 structure": [5.44, 5.5, 5.28], "PBEsol": [5.41, 5.46, 5.25], "LDA": [5.45, 5.51, 5.3]}, "along a (the most polarisable axis in PBEsol)": {"static_permittivity's_numerical_range": {"r²SCAN+rVV10": [125, 147], "PBEsol": [115, 134], "LDA": [93.8, 106]}, "permittivity_between_fields_of_±1_MV_per_cm": {"r²SCAN+rVV10": 109, "PBEsol": 121, "LDA": 93.1}, "polarisation_gained_in_each_field_uC_per_cm2": {"r²SCAN+rVV10": [9.26, 9.81], "PBEsol": [10.14, 11.16], "LDA": [7.86, 8.46]}, "energy_stored_in_each_field_J_per_cm3": {"r²SCAN+rVV10": [4.14, 4.48], "PBEsol": [4.55, 5.51], "LDA": [3.73, 4.15]}}, "soft_mode_along_a_b_c_per_cm": {"r²SCAN+rVV10": [92, 123, 321], "PBEsol": [94, 126, 182], "LDA": [114, 114, 190]}, "its_share_of_the_ions'_permittivity": {"r²SCAN+rVV10": [0.31, 0.33, 0.22], "PBEsol": [0.14, 0.13, 0.12], "LDA": [0.17, 0.13, 0.14]}, "the_cell's_lowest_and_highest_optical_vibration_per_cm": {"PBEsol": [52, 794]}, "gap_eV": {"r²SCAN+rVV10": 2.36, "PBEsol": 2.03, "LDA": 1.9, "HSE06": 3.49, "dielectric-dependent hybrid": 3.63}, "dielectric-dependent_hybrid's_share_of_exact_exchange": 0.185, "space_group": {"r²SCAN+rVV10": "P1, with a polar distortion", "PBEsol": "P1, with a polar distortion", "LDA": "P1, with a polar distortion"}, "a_b_c_A": {"r²SCAN+rVV10": [3.907, 3.913, 28.325], "PBEsol": [3.905, 3.913, 28.18], "LDA": [3.866, 3.873, 27.939]}, "angles_deg": {"r²SCAN+rVV10": [89.9, 89.9, 90.2], "PBEsol": [89.9, 89.8, 90.3], "LDA": [89.9, 89.8, 90.3]}, "volume_per_formula_unit_A3": {"r²SCAN+rVV10": 216.49, "PBEsol": 215.28, "LDA": 209.16}, "mean_polar_shift_of_Ti_along_a_b_c_A": {"r²SCAN+rVV10": [0.001, 0.014, -0.027], "PBEsol": [0.006, 0.016, -0.029], "LDA": [0.004, 0.015, -0.025]}, "polarisation_of_the_ions'_shifts_by_formal_charges_uC_per_cm2": {"r²SCAN+rVV10": 4.6, "PBEsol": 5.3, "LDA": 4.7}, "mean_angle_at_the_anions_that_join_octahedra_deg": {"r²SCAN+rVV10": 170.0, "PBEsol": 168.0, "LDA": 168.2}, "what_explains_them_in_r²SCAN+rVV10": {"by_element": {"Sr": {"mean_bond_A": 2.69, "shortest_bond_A": 2.456, "coordination": 9.5, "largest_shift_A": 0.06, "mean_PBEsol_born_charge_along_a_b_c_e": [2.46, 2.43, 2.74]}, "La": {"mean_bond_A": 2.649, "shortest_bond_A": 2.398, "coordination": 9.6, "largest_shift_A": 0.1, "mean_PBEsol_born_charge_along_a_b_c_e": [3.97, 4.45, 3.96]}, "Ti": {"mean_bond_A": 1.952, "shortest_bond_A": 1.91, "coordination": 5.9, "largest_shift_A": 0.11, "mean_PBEsol_born_charge_along_a_b_c_e": [6.72, 6.73, 5.77]}, "Sc": {"mean_bond_A": 2.061, "shortest_bond_A": 2.048, "coordination": 6.0, "largest_shift_A": 0.04, "mean_PBEsol_born_charge_along_a_b_c_e": [4.54, 5.01, 4.5]}, "O": {"largest_shift_A": 0.44, "mean_PBEsol_born_charge_along_a_b_c_e": [-2.96, -3.01, -2.83]}}, "framework's_bonds": {"ideal": 36, "lost": 0, "new": 0}, "valence_edge": {"over_the_mean_potential_at_the_oxygen_cores_eV": 121.93, "elements'_shares": {"O": 0.95}}, "conduction_edge": {"over_the_mean_potential_at_the_oxygen_cores_eV": 124.29, "elements'_shares": {"Ti": 0.94}}}, "changes": {"from": "Ruddlesden–Popper Sr₄Ti₃O₁₀, stress-free", "1000 over the mean static permittivity": {"r²SCAN+rVV10": 5.7, "PBEsol": 9.8, "LDA": 7.3, "methods_agree_on_the_sign": "yes"}, "the permittivity between fields of ±1 MV/cm along the most polarisable axis": {"r²SCAN+rVV10": -38.0, "PBEsol": -51.0, "LDA": -41.9, "methods_agree_on_the_sign": "yes"}, "the gap, in eV": {"r²SCAN+rVV10": 0.09, "PBEsol": 0.16, "LDA": 0.02, "HSE06": 0.09, "dielectric-dependent hybrid": 0.18, "methods_agree_on_the_sign": "too close to tell"}}, "r²SCAN+rVV10_structure": {"cell_A": [[3.9, 3.907, 0.006], [3.913, -3.919, 0.0], [-1.962, -1.964, -14.166]], "fractional_positions": {"Sr": "0.2027 0.4982 0.4061; 0.0667 0.5016 0.1419; 0.7002 0.0033 0.4057; 0.3018 0.9949 0.5936; 0.5656 0.0010 0.1416; 0.4376 0.9969 0.8614; 0.7987 0.5026 0.5934", "La": "0.9441 0.4915 0.8632", "Ti": "0.3646 0.4963 0.7189; 0.1369 0.0007 0.2814; 0.8645 0.9983 0.7178; 0.6394 0.5018 0.2837; 0.5025 0.4986 0.0043", "Sc": "0.0008 0.9988 0.0016", "O": "0.1122 0.2442 0.7127; 0.1006 0.7403 0.7256; 0.2918 0.5188 0.5811; 0.4122 0.4785 0.8564; 0.3917 0.2486 0.2755; 0.6174 0.2613 0.7174; 0.2135 0.0123 0.4204; 0.7830 0.9855 0.5804; 0.0687 0.9820 0.1460; 0.9326 0.0330 0.8539; 0.2085 0.3075 0.0021; 0.3897 0.7458 0.2833; 0.6085 0.7552 0.7279; 0.2965 0.7824 0.9935; 0.8883 0.7526 0.2852; 0.8911 0.2540 0.2777; 0.7087 0.4878 0.4196; 0.5775 0.5178 0.1396; 0.7834 0.6927 0.9854; 0.6978 0.2152 0.0017"}}, "notes_on_the_results": {"doubts": ["In r²SCAN+rVV10, PBEsol and the LDA the cell is polar, so its permittivity may be a frozen ferroelectric's, and far from that at room temperature."]}, "run_times": ["a search with the learned potential PET-MAD (34 atoms): 240 s on 16 vCPUs (AMD EPYC).", "a search with the learned potential PET-MAD (34 atoms): 395 s on 32 vCPUs (AMD EPYC).", "PBEsol relaxation in VASP, 7 runs (34 atoms): 439 to 818 s each on 32 vCPUs (AMD EPYC, Intel Xeon).", "PBEsol forces on displaced atoms in VASP, 17 runs (34 atoms): 1,036 to 2,603 s each on 32 vCPUs (AMD EPYC, Intel Xeon).", "r²SCAN+rVV10 relaxation in VASP, 2 runs (34 atoms): 1,335 to 1,412 s each on 32 vCPUs (AMD EPYC, Intel Xeon).", "PBEsol permittivity and Born charges by perturbation theory in VASP, 2 runs (34 atoms): 2,878 to 3,369 s each on 32 vCPUs (AMD EPYC, Intel Xeon).", "r²SCAN+rVV10 forces on displaced atoms in VASP, 14 runs (34 atoms): 868 to 1,678 s each on 32 vCPUs (AMD EPYC, Intel Xeon).", "r²SCAN+rVV10 relaxation under constant forces in VASP, 4 runs (34 atoms): 1,425 to 2,112 s each on 32 vCPUs (AMD EPYC, Intel Xeon).", "r²SCAN+rVV10 levels on a fine mesh in VASP (34 atoms): 392 s on 32 vCPUs (AMD EPYC).", "PBEsol relaxation under constant forces in VASP, 2 runs (34 atoms): 833 to 1,107 s each on 32 vCPUs (AMD EPYC).", "PBEsol levels on a fine mesh in VASP, 2 runs (34 atoms): 295 to 306 s each on 32 vCPUs (AMD EPYC, Intel Xeon).", "LDA relaxation in VASP (34 atoms): 658 s on 32 vCPUs (AMD EPYC).", "LDA forces on displaced atoms in VASP, 5 runs (34 atoms): 881 to 1,808 s each on 32 vCPUs (AMD EPYC, Intel Xeon).", "LDA permittivity and Born charges by perturbation theory in VASP (34 atoms): 2,294 s on 32 vCPUs (Intel Xeon).", "LDA relaxation under constant forces in VASP, 2 runs (34 atoms): 789 to 852 s each on 32 vCPUs (AMD EPYC).", "LDA levels on a fine mesh in VASP (34 atoms): 222 s on 32 vCPUs (Intel Xeon).", "HSE06 single point in VASP (34 atoms): 1,281 s on 32 vCPUs (Intel Xeon).", "dielectric-dependent hybrid single point in VASP (34 atoms): 1,267 s on 32 vCPUs (Intel Xeon)."]}